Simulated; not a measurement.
{"formula": "V2O5", "space_group": "P2_1/c", "property": "electronic permittivity and Born charges", "method": {"name": "HSE06 perturbation theory, with the ions held, on the structure from r²SCAN+rVV10", "program": "dft", "known_error": "In our tests of HSE06 on 19 crystals without moments, the electronic permittivity was typically 2% from the measured one, and at worst 35% too low."}, "notes": ["The indices and the reflectance, at normal incidence, hold well below the gap and above the vibrations, and the polarisability is by Clausius and Mossotti's relation. A single permittivity is a mean over directions, and the single index and the reflectance follow from the mean electronic permittivity. The principal indices are listed lowest first, and the birefringence is their spread.", "Tensors have x along a and y in the plane of a and b, and a Born tensor is that of the atom at its site's listed position, with a row for each direction of the field. An element's sites are numbered in the structure's order.", "The structure's stability wasn't tested in HSE06.", "The remaining notes are on the crystal's structure and ground state.", "In our tests on thirteen oxides of pentavalent V, the gap in r²SCAN was from 13% narrower than the measured one to 30% wider, and more often wider."], "caution": "The crystal's structure or ground state is in some doubt; see the notes after the results.", "structure": {"cell": {"a": 9.756, "b": 5.182, "c": 7.327, "beta": 112.77}, "sites": [["V", "4e", 0.1111, 0.041, 0.2915], ["V", "4e", 0.3798, 0.7073, 0.2112], ["O", "4e", 0.0444, 0.1425, 0.7226], ["O", "4e", 0.1828, 0.5704, 0.6378], ["O", "4e", 0.2398, 0.479, 1.0226], ["O", "4e", 0.3621, -0.1183, 0.9107], ["O", "4e", 0.4727, 0.479, 0.7888]], "relaxed_in": "r²SCAN+rVV10", "starting_structure": "a calculated one from the Materials Project"}, "values": {"electronic_permittivity": 4.94, "refractive_index": 2.22, "principal_refractive_indices": [2.138, 2.232, 2.292], "birefringence": 0.154, "reflectance_below_the_gap": 0.144, "electronic_polarisability_Å3_per_formula_unit": 11.6, "electronic_permittivity_tensor": [[5.2, 0, 0.18], [0, 4.98, 0], [0.18, 0, 4.63]], "born_charges_e": [{"site": "V1", "mean": 5.19, "tensor": [[5.49, -1.14, 0.52], [0.69, 5.1, -0.46], [0.65, -0.11, 4.99]]}, {"site": "V2", "mean": 6.27, "tensor": [[6.92, 1.04, 0], [-1.44, 6.51, 1.16], [-0.15, 1.39, 5.37]]}, {"site": "O1", "mean": -2.58, "tensor": [[-2.82, -2.67, -0.57], [-2.3, -4.11, -0.78], [-0.67, -0.94, -0.83]]}, {"site": "O2", "mean": -1.92, "tensor": [[-3.08, -1.29, 1.03], [-0.74, -1.15, 0.25], [1.15, 0.73, -1.54]]}, {"site": "O3", "mean": -2.37, "tensor": [[-1.77, -0.72, -2.06], [-0.19, -0.98, -0.6], [-1.67, -1.29, -4.37]]}, {"site": "O4", "mean": -1.71, "tensor": [[-1.65, 0.28, 1.45], [0.04, -0.75, -0.07], [1.11, -0.11, -2.72]]}, {"site": "O5", "mean": -2.87, "tensor": [[-3.09, 2.34, -0.37], [3.17, -4.62, 0.66], [-0.42, 0.47, -0.9]]}]}, "measured": ["Measured on V2O5 (Pmmn): electronic permittivity 4.", "Measured on V2O5 (Pmmn): refractive index 2.42."], "ground_state": {"method": "r²SCAN+rVV10", "program": "dft", "energy_above_hull_meV_per_atom": 39, "magnetic_order": "none"}, "notes_on_the_results": {"notes": ["The remaining notes are on the crystal's structure and ground state.", "The crystal's relaxation moved far from the starting structure.", "The crystal's strongest bonds, judged by their lengths, formed layers before its relaxation, and now form a three-dimensional network.", "The crystal lies 39 meV per atom above another structure of this formula, one from our own calculations in space group P4/n.", "Another structure of this formula, a measured one (COD 2020756) in space group Pmmn, lies 26 meV per atom below the crystal."]}, "run_times": {"this_property": ["HSE06 single point (28 atoms, 12 k-points): 36 s on 16 vCPUs (Intel Xeon).", "HSE06 DFPT permittivity and Born charges with their ground state (28 atoms, 12 k-points, further k-points of its own for the field's response): 2.5 min on 16 vCPUs (Intel Xeon).", "Together these used 50 vCPU-minutes."]}}